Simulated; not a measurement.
{"formula": "Cs2Sr2(CO3)3", "space_group": "I2_13", "property": "phonon spectrum", "method": {"name": "harmonic phonons by finite displacements in r²SCAN", "program": "The DFT code for the forces and phonopy 4.13 for the dynamical matrices, with our own scripts for the force constants, their interpolation and the sums", "known_error": "In our tests of r²SCAN on insulators without moments, the highest optical frequency at Γ, without any longitudinal shift, was typically 1.3% from the measured one (91 crystals) and the entropy at 298 K 1.2% (62), with nine in ten within about 6 and 4%, but one soft polar mode was 30% too low. Those tests had phonopy's usual interpolation, and not this one, which hasn't been tested against measurement. It's least sure for the softest sound waves, which it can make too stiff or too soft, and so for the displacements, above all in layers, chains or molecules."}, "notes": ["The force constants are from frozen waves at 3 distinct wavevectors, on a superlattice that is at least 17 Å across.", "The LO–TO splitting is from Born charges and ε∞ found by perturbation theory with r²SCAN.", "The optical frequencies at Γ are without the shift of the longitudinal modes.", "The sums over the modes are given whether or not the crystal survives to each temperature, and leave out anharmonicity and thermal expansion.", "An instability between the calculated wavevectors could be missed, as could a weak one to a uniform strain.", "The Debye temperature is that of a Debye spectrum with the same mean frequency, and can lie far from the usual one, which rests on the sound waves.", "The remaining notes are on the crystal's structure and ground state.", "The gap in r²SCAN is typically 20 to 30% too narrow, by our tests."], "values": {"has_imaginary_modes": false, "highest_frequency_cm-1": 1506, "optical_frequencies_at_gamma_cm-1": [32, 32, 32, 43, 43, 43, 70, 71, 71, 71, 78, 78, 80, 80, 80, 81, 81, 81, 87, 113, 113, 113, 124, 124, 124, 132, 132, 138, 138, 138, 151, 151, 151, 154, 160, 160, 160, 164, 164, 164, 173, 173, 182, 182, 182, 196, 204, 204, 204, 206, 206, 229, 229, 229, 241, 241, 241, 699, 699, 699, 700, 700, 701, 703, 703, 703, 705, 705, 705, 872, 872, 872, 875, 875, 875, 1081, 1081, 1081, 1084, 1085, 1085, 1422, 1422, 1422, 1423, 1423, 1439, 1439, 1439, 1460, 1487, 1487, 1487], "highest_longitudinal_frequency_at_gamma_cm-1": 1496, "frequencies_at_zone_boundary_cm-1": {"H": [22, 22, 36, 42, 42, 42, 49, 49, 58, 58, 58, 70, 70, 73, 73, 73, 73, 81, 81, 81, 104, 104, 104, 112, 122, 122, 122, 130, 130, 132, 132, 132, 144, 144, 144, 153, 153, 153, 162, 162, 162, 168, 168, 168, 174, 179, 179, 179, 207, 207, 207, 216, 216, 216, 225, 225, 238, 245, 245, 245, 699, 699, 699, 699, 699, 703, 703, 703, 705, 705, 705, 709, 871, 871, 874, 874, 874, 876, 1081, 1081, 1081, 1085, 1085, 1085, 1419, 1419, 1419, 1430, 1443, 1443, 1443, 1443, 1443, 1502, 1502, 1502], "N": [32, 36, 45, 46, 50, 55, 56, 57, 59, 60, 65, 65, 66, 69, 72, 73, 79, 82, 85, 85, 100, 102, 108, 112, 119, 120, 125, 126, 130, 131, 133, 135, 140, 144, 146, 149, 151, 155, 155, 158, 161, 166, 168, 173, 174, 180, 183, 191, 192, 196, 202, 205, 210, 223, 228, 239, 242, 243, 250, 256, 698, 699, 699, 700, 700, 700, 701, 703, 704, 705, 706, 709, 872, 872, 872, 874, 876, 876, 1081, 1083, 1083, 1083, 1083, 1085, 1415, 1416, 1420, 1429, 1436, 1441, 1443, 1457, 1460, 1487, 1503, 1503]}, "dispersion_cm-1": {"(ζ, 0, 0)": {"ζ = 0": [0, 0, 0, 32, 32, 38, 43, 43, 45, 70, 71, 71, 71, 78, 78, 80, 80, 81, 81, 81, 87, 95, 113, 113, "…", 1439, 1439, 1460, 1485, 1487, 1487, 1496], "ζ = 1/2*": [22, 27, 30, 44, 45, 46, 47, 54, 60, 61, 66, 67, 69, 71, 74, "…", 1447, 1460, 1495, 1500, 1501], "ζ = 1": [22, 22, 36, 42, 42, 42, 49, 49, 58, 58, 58, 70, 70, 73, 73, 73, 73, 81, 81, 81, 104, 104, 104, 112, 122, 122, 122, 130, 130, 132, 132, 132, 144, 144, 144, "…", 1419, 1419, 1419, 1430, 1443, 1443, 1443, 1443, 1443, 1502, 1502, 1502]}, "(ζ, ζ, 0)": {"ζ = 0": [0, 0, 0, 32, 32, 38, 43, 43, 45, 70, 71, 71, 71, 78, 78, 80, 80, 81, 81, 81, 87, 95, 113, 113, "…", 1439, 1439, 1460, 1485, 1487, 1487, 1496], "ζ = 1/4*": [19, 30, 30, 41, 43, 44, 46, 48, 55, 65, 67, 70, 72, 72, 74, "…", 1449, 1470, 1490, 1497, 1501], "ζ = 1/2": [31, 36, 45, 46, 50, 55, 56, 57, 59, 60, 65, 65, 66, 69, 72, "…", 1443, 1457, 1460, 1487, 1503, 1503]}, "(ζ, ζ, ζ)": {"ζ = 0": [0, 0, 0, 32, 32, 38, 43, 43, 45, 70, 71, 71, 71, 78, 78, 80, 80, 81, 81, 81, 87, 95, 113, 113, "…", 1439, 1439, 1460, 1485, 1487, 1487, 1496], "ζ = 1/2*": [47, 47, 52, 52, 56, 56, 58, 58, 61, 61, 61, 61, 65, 65, 74, 74, 76, 76, 91, 91, 102, 102, 115, 115, 118, 118, 126, 126, 130, 130, "…", 1428, 1428, 1429, 1429, 1457, 1457, 1471, 1471, 1506, 1506], "ζ = 1": [22, 22, 36, 42, 42, 42, 49, 49, 58, 58, 58, 70, 70, 73, 73, 73, 73, 81, 81, 81, 104, 104, 104, 112, 122, 122, 122, 130, 130, 132, 132, 132, 144, 144, 144, "…", 1419, 1419, 1419, 1430, 1443, 1443, 1443, 1443, 1443, 1502, 1502, 1502]}}, "density_of_states": {"bin_width_cm-1": 100, "percent_of_modes": [22, 30, 11, 0, 0, 0, 5, 8, 6, 0, 6, 0, 0, 0, 11, 2]}, "mean_frequency_cm-1": 474, "mean_frequency_by_element_cm-1": {"Cs": 71, "Sr": 128, "C": 1004, "O": 464}, "debye_temperature_of_the_mean_frequency_K": 910, "widest_gap_cm-1": 428, "branch_groups": [{"branches": 60, "range_cm-1": [0, 270], "kinetic_energy_percent": {"O": 54, "Cs": 20, "Sr": 20}}, {"branches": 12, "range_cm-1": [698, 709], "kinetic_energy_percent": {"O": 92}}, {"branches": 6, "range_cm-1": [871, 877], "kinetic_energy_percent": {"C": 82, "O": 18}}, {"branches": 6, "range_cm-1": [1081, 1086], "kinetic_energy_percent": {"O": 100}}, {"branches": 12, "range_cm-1": [1414, 1506], "kinetic_energy_percent": {"C": 72, "O": 28}}], "zero_point_energy_meV_per_atom": 88.2, "vibrational_free_energy_meV_per_atom": {"50 K": 87, "100 K": 84, "200 K": 68, "298 K": 45, "600 K": -58, "1000 K": -245}, "vibrational_entropy_J_per_K_mol_atoms": {"50 K": 3.9, "100 K": 10.2, "200 K": 19.3, "298 K": 25.7, "600 K": 39.1, "1000 K": 50.5}, "isochoric_heat_capacity_J_per_K_mol_atoms": {"50 K": 6.4, "100 K": 11.4, "200 K": 15.0, "298 K": 17.1, "600 K": 21.2, "1000 K": 23.2}, "isochoric_specific_heat_at_298_K_J_per_g_K": 0.439, "mean_on_site_force_constant_N_per_m": {"Cs": 48, "Sr": 106, "C": 886, "O": 371}, "rms_displacement_along_one_axis_at_298_K_Å": {"Cs": 0.132, "Sr": 0.118, "C": 0.117, "O": 0.169}, "rms_displacement_along_one_axis_at_0_K_Å": {"Cs": 0.046, "Sr": 0.045, "C": 0.057, "O": 0.076}}, "structure": {"cell": {"a": 10.058}, "sites": [["Cs", "8a", 0.305, 0.305, 0.305], ["Sr", "8a", 0.0468, 0.0468, 0.0468], ["C", "12b", 0.3448, 0, 0.25], ["O", "12b", 0.4732, 0, 0.25], ["O", "24c", -0.0037, 0.3612, 0.2818]], "relaxed_in": "r²SCAN", "starting_structure": "a calculated one from the Materials Project"}, "ground_state": {"method": "r²SCAN", "program": "dft", "energy_above_hull_meV_per_atom": 2, "magnetic_order": "none"}, "notes_on_the_results": {"notes": ["For the interpolation, each force constant, apart from the dipoles' part, which is summed by Ewald's method, is shared among its pair's periodic images, with weights that fall as the seventh power of their distance, and the shares are then adjusted to meet Born and Huang's conditions of rotational invariance and zero stress. That leaves the modes at the superlattice's own wavevectors as they were calculated.", "The zone's boundary is listed only where a wave doubles the cell. The softest mode there has 44% of its kinetic energy on O and 43% on Cs. O moves furthest.", "The dispersion's lines are in the reciprocal axes of the conventional cell, and run from Γ up to the wave that doubles the primitive cell. A point with * is interpolated, which is least sure for the lowest branches, and can make a real mode imaginary, or an imaginary one real. At ζ = 0 the longitudinal modes have their shift for that direction. Only the lowest and the highest modes are listed, and … stands for the rest."]}, "run_times": {"this_property": ["r²SCAN single point (32 atoms, 32 k-points): 28 s on 4 vCPUs (Intel Xeon).", "r²SCAN single point, 75 runs: from 13 s (32 atoms, 32 k-points) to 32 s (64 atoms, 16 k-points) on 16 vCPUs (AMD EPYC), summing to 30 min.", "r²SCAN DFPT permittivity and Born charges with their ground state (32 atoms, 3×3×3 k-mesh, further k-points of its own for the field's response): 22 s on 16 vCPUs (AMD EPYC).", "phonopy, phonon spectrum and thermal properties from given force constants (32 atoms): 7 s on 4 vCPUs (Intel Xeon).", "phonopy, phonon spectrum and thermal properties from given force constants (32 atoms): 29 s on 1 vCPU (Intel Xeon).", "phonopy, phonon density of states from given force constants (32 atoms): 4 s on 1 vCPU (Intel Xeon).", "phonopy, phonon dispersion from given force constants (32 atoms): 1 s on 1 vCPU (Intel Xeon).", "Together these used 8.1 vCPU-hours."]}}